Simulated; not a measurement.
{"material": "Fm-3m YSb(100) on I4/mmm TiAl₃(001)", "family": "joints between two conductors", "design": {"substrate": "TiAl3", "film": "YSb", "fit": 1}, "method": "One abrupt interface between two stoichiometric slabs in vacuum, at 0 K, with the film strained to the substrate. Indices are on the axes of each space group's standard setting. Each crystal was relaxed beforehand in r²SCAN+rVV10 in VASP. The learned potential PET-MAD ranked its faces and endings, and with D3 chose the arrangement, and but for magnetic metals and some other magnets set the film's thinning and inner displacements and each slab's far face, which DFT holds as they are. r²SCAN+rVV10 in our DFT code (PAW, 480 eV, dipole correction) relaxed up to 6 Å on each side of the interface, and the same atoms of each slab alone, for up to three pairs of endings. The values are those of the pair with the highest work of separation less the cost of its two cuts, which is the potential's less what the bare slabs gain in DFT.", "check_against_measurements": {"summary": "The works were compared with published values for 30 pairs. The 6 pairs of solid elements, whose values rest on estimated surface energies, were 0.27 J/m² off (root mean square), but the 24 of a metal on a carbide, nitride or boride, mostly measured as liquid drops and then raised by 28% (the median by which the solid metals' calculated surface energies exceed their liquids' measured surface tensions), were 1.3 J/m² too high on average, and their differences hardly beat predicting none (1.15 against 1.26 J/m²). The work functions of 41 faces, nearly all of elements, were 0.31 eV off, and 0.11 eV too low on average. Works between other compounds, and the distance, are unchecked. About a fifth of the library was added after this comparison: most of its magnets, ordered alloys and semimetals, every crystal of over 24 atoms, and those with Pr, Nd or a noble gas.", "properties": {"work of separation": {"bar": "missed, with an error in a change of 1.18 J/m², against a bar of 0.45 and 1.44 for predicting no change", "least_change_taken_as_resolved": "1.45 J/m²"}, "contact potential": {"bar": "missed, with an error in a change of 0.41 eV, against a bar of 0.30 and 0.82 for predicting no change", "least_change_taken_as_resolved": "0.45 eV"}}}, "warnings": ["Nothing tests how far the two crystals would react in time, or whether this interface could be grown. Other faces, endings or oxygen contents can give very different values."], "caution": "Some of these results are doubtful; see the notes after them.", "substrate": {"formula": "TiAl3", "space_group": "I4/mmm", "lattice_lengths_A": [3.816, 3.816, 8.548], "face": "(001)", "cells_in_the_ending": 1, "outer_planes_before_relaxing": "TiAl, Al₂ at 2.1 Å", "on_the_relaxed_bare_face": "each element's outermost atom lies at a depth of 0.0 Å for Al and 0.1 Å for Ti", "bare_work_function_eV": 4.35}, "film": {"formula": "YSb", "space_group": "Fm-3m", "lattice_lengths_A": [6.192, 6.192, 6.192], "face": "(100)", "cells_in_the_ending": 1, "outer_planes_before_relaxing": "YSb, YSb at 3.1 Å", "on_the_relaxed_bare_face": "each element's outermost atom lies at a depth of 0.0 Å for Sb and 0.3 Å for Y", "note": "The lattice lengths are the unstrained crystal's, and the bare levels the strained film's.", "bare_work_function_eV": 4.09}, "fit": "4 cells of YSb(100) on 5 of TiAl₃(001), with [01-1] along [120], in 72.8 Å² and 92 atoms; the film is strained by −2.6% and −2.6% in the plane and +0.7% along its normal", "values": {"work_of_separation_J_per_m2": 1.84, "shortest_distance_across_A": 2.73, "contact_potential_eV": -0.26}, "standard_errors": {}, "definitions": {"work_of_separation_J_per_m2": "The energy to part the interface into two relaxed slabs, with the film still strained.", "shortest_distance_across_A": "The shortest distance between an atom of the substrate and one of the film.", "contact_potential_eV": "The film's work function less the substrate's, on the bare faces that join."}, "search": ["the learned potential PET-MAD, with D3's dispersion, relaxed 32 placings of 2 pairs of endings, and has a work of separation of 1.85 J/m² for this one", "TiAl₃ ends, before relaxing and in one cell of its face, in TiAl, Al₂ at 2.1 Å", "YSb ends, before relaxing and in one cell of its face, in YSb, YSb at 3.1 Å"], "other_endings": ["in the same DFT with TiAl₃ ending in Al₂, TiAl at 2.1 Å, which ranks 0.52 J/m² behind: contact potential −0.14 eV and work of separation 1.30 J/m², with a bare work function of 4.23 eV for TiAl₃ and Sb–Al nearest across (its joined cell's furthest atom, of Al, moved 0.25 Å)"], "bonding": "shortest distance across 2.73 Å (Sb–Al, the film's atom first); contacts within 1.17 times their covalent radii and 0.7 Å of both atoms' shortest: Sb–Al 1.4 per nm² at 2.73 Å, Sb–Ti 12.4 per nm² at 2.73–3.42 Å, Y–Al 5.5 per nm² at 3.17 Å, Y–Ti 5.5 per nm² at 3.17 Å", "structure": {"cell_A": [[3.816, 7.631, 0.0], [-7.631, 3.816, 0.0], [0.0, 0.0, 35.84]], "symbols": "Al Al Ti Al Al Al Ti Al Al Al Ti Al Al Al Ti Al Al Al Ti Al Al Al Ti Al Al Al Ti Al Al Al Ti Al Al Al Ti Al Al Al Ti Al Al Al Ti Al Al Al Ti Al Al Al Ti Al Al Al Ti Al Al Al Ti Al Y Sb Y Sb Y Sb Y Sb Y Sb Y Sb Y Sb Y Sb Y Sb Y Sb Y Sb Y Sb Y Sb Y Sb Y Sb Y Sb", "substrate_atoms": 60, "positions_from_the_learned_potential_A": [[-1.91, 7.63, 6.58], [0.0, 5.72, 6.58], [0.0, 7.63, 8.62], [-1.91, 5.72, 8.68], [-0.0, 5.72, 10.77], [-1.91, 7.63, 10.77], [-1.91, 5.72, 12.9], [0.0, 7.64, 12.88], [-1.92, 7.7, 14.97], [0.07, 5.74, 14.97], [-3.72, 3.83, 17.18], [-1.91, 5.72, 16.61], [-5.73, 3.82, 6.58], [-3.82, 1.91, 6.58], [-3.81, 3.81, 8.62], [-1.91, 9.54, 8.68], [-0.0, 9.54, 10.77], [-5.72, 3.82, 10.77], [-1.91, 9.54, 12.89], [-3.82, 3.8, 12.88], [-5.73, 3.78, 15.04], [-0.0, 9.54, 15.06], [-3.8, 7.53, 17.18], [-1.96, 9.55, 17.1], [1.91, 3.82, 6.58], [-3.82, 5.72, 6.58], [-3.81, 7.63, 8.62], [-5.72, 5.72, 8.68], [-3.82, 5.72, 10.77], [1.91, 3.82, 10.77], [-5.73, 5.72, 12.89], [-3.83, 7.64, 12.88], [1.91, 3.82, 15.06], [-3.88, 5.71, 14.97], [-3.82, 11.44, 17.21], [-5.73, 5.67, 17.1], [1.91, 7.63, 6.58], [-3.82, 9.54, 6.58], [-3.81, 11.45, 8.62], [1.91, 5.72, 8.68], [-3.82, 9.54, 10.77], [1.91, 7.63, 10.77], [1.91, 5.73, 12.89], [3.82, 7.63, 12.9], [1.91, 7.66, 15.04], [-3.85, 9.54, 15.04], [-0.01, 3.91, 17.18], [1.91, 5.77, 17.09], [-1.91, 3.82, 6.58], [0.0, 1.91, 6.58], [0.0, 3.81, 8.62], [-1.91, 1.91, 8.68], [-0.0, 1.91, 10.77], [-1.91, 3.82, 10.77], [-1.9, 1.9, 12.89], [0.01, 3.81, 12.88], [-1.9, 3.75, 14.97], [0.03, 1.9, 15.04], [-0.1, 7.61, 17.18], [-1.86, 1.9, 17.09], [-0.0, 9.52, 28.96], [-2.86, 8.57, 29.26], [-2.86, 8.57, 26.05], [-0.0, 9.52, 25.96], [-0.0, 9.53, 22.84], [-2.86, 8.57, 22.97], [-2.84, 8.62, 19.97], [0.0, 9.54, 19.48], [-1.91, 5.71, 28.96], [-4.77, 4.75, 29.26], [-4.77, 4.75, 26.05], [-1.91, 5.71, 25.96], [-1.91, 5.72, 22.85], [-4.76, 4.77, 22.97], [-4.82, 4.78, 19.97], [-1.92, 5.72, 19.3], [-3.82, 11.43, 28.96], [0.95, 6.66, 29.26], [0.95, 6.66, 26.05], [-3.82, 11.43, 25.96], [-3.82, 11.44, 22.94], [0.93, 6.67, 22.97], [0.99, 6.66, 19.97], [3.81, 7.63, 19.95], [-5.73, 7.62, 28.96], [-0.96, 2.85, 29.26], [-0.95, 2.84, 26.05], [-5.72, 7.62, 25.96], [-5.73, 7.63, 22.84], [-0.96, 2.87, 22.97], [-0.97, 2.82, 19.97], [-5.72, 7.63, 19.48]], "relaxed_positions_A": [[-1.91, 7.63, 6.58], [0.0, 5.72, 6.58], [0.0, 7.63, 8.62], [-1.91, 5.72, 8.68], [-0.0, 5.72, 10.77], [-1.91, 7.63, 10.77], [-1.91, 5.72, 12.9], [0.0, 7.64, 12.88], [-1.92, 7.7, 14.96], [0.07, 5.73, 14.96], [-3.72, 3.81, 17.19], [-1.91, 5.72, 16.63], [-5.73, 3.82, 6.58], [-3.82, 1.91, 6.58], [-3.81, 3.81, 8.62], [-1.91, 9.54, 8.68], [-0.0, 9.54, 10.77], [-5.72, 3.82, 10.77], [-1.92, 9.54, 12.89], [-3.82, 3.8, 12.88], [-5.73, 3.79, 15.02], [-0.0, 9.54, 15.05], [-3.82, 7.53, 17.19], [-1.98, 9.55, 17.09], [1.91, 3.82, 6.58], [-3.82, 5.72, 6.58], [-3.81, 7.63, 8.62], [-5.72, 5.72, 8.68], [-3.82, 5.72, 10.77], [1.91, 3.82, 10.77], [-5.73, 5.72, 12.89], [-3.83, 7.63, 12.88], [1.91, 3.81, 15.05], [-3.89, 5.71, 14.96], [-3.82, 11.44, 17.25], [-5.74, 5.65, 17.09], [1.91, 7.63, 6.58], [-3.82, 9.54, 6.58], [-3.81, 11.45, 8.62], [1.91, 5.72, 8.68], [-3.82, 9.54, 10.77], [1.91, 7.63, 10.77], [1.91, 5.73, 12.89], [3.81, 7.63, 12.89], [1.91, 7.65, 15.02], [-3.84, 9.54, 15.02], [-0.0, 3.91, 17.19], [1.92, 5.79, 17.09], [-1.91, 3.82, 6.58], [0.0, 1.91, 6.58], [0.0, 3.81, 8.62], [-1.91, 1.91, 8.68], [-0.0, 1.91, 10.77], [-1.91, 3.82, 10.77], [-1.9, 1.9, 12.89], [0.01, 3.81, 12.88], [-1.9, 3.74, 14.96], [0.02, 1.9, 15.02], [-0.1, 7.63, 17.19], [-1.84, 1.89, 17.09], [-0.0, 9.53, 29.03], [-2.87, 8.58, 29.32], [-2.86, 8.58, 26.12], [-0.0, 9.54, 26.03], [-0.0, 9.53, 22.93], [-2.86, 8.57, 23.0], [-2.85, 8.64, 19.99], [-0.0, 9.54, 19.5], [-1.91, 5.72, 29.03], [-4.77, 4.77, 29.32], [-4.77, 4.76, 26.12], [-1.91, 5.72, 26.03], [-1.91, 5.72, 22.93], [-4.76, 4.77, 23.0], [-4.83, 4.78, 19.99], [-1.91, 5.72, 19.36], [-3.82, 11.44, 29.03], [0.95, 6.67, 29.32], [0.95, 6.67, 26.12], [-3.82, 11.44, 26.03], [-3.82, 11.44, 22.99], [0.94, 6.67, 23.0], [1.01, 6.66, 19.99], [3.81, 7.63, 19.98], [-5.73, 7.63, 29.03], [-0.96, 2.86, 29.32], [-0.96, 2.86, 26.12], [-5.73, 7.63, 26.03], [-5.73, 7.63, 22.93], [-0.96, 2.87, 23.0], [-0.97, 2.8, 19.99], [-5.73, 7.63, 19.5]], "largest_force_eV_per_A": 0.011}, "notes_on_the_results": {"warnings": ["YSb has few states at its Fermi level, which its faces, strain or doping can therefore move, and it's calculated without spin–orbit coupling."]}, "run_times": ["structure search with the learned potential PET-MAD and D3 (92 atoms): 144 s on 16 vCPUs (AMD EPYC).", "r²SCAN+rVV10 relaxation of a slab in our DFT code, 5 runs (32 to 92 atoms): 20 to 116 s each on 16 vCPUs (AMD EPYC).", "r²SCAN+rVV10 single point of a slab in our DFT code, 2 runs (92 atoms): 287 to 303 s each on 60 vCPUs (Intel Xeon).", "r²SCAN+rVV10 single point of a slab in our DFT code, 3 runs (32 to 60 atoms): 62 to 97 s each on 16 vCPUs (AMD EPYC)."]}